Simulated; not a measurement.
{"formula": "K3Cr2P3S12", "space_group": "P2_1/c", "property": "effective masses", "method": {"name": "r²SCAN+rVV10 without spin–orbit coupling or phonons, as the bare bands' conductivity masses, averaged over each edge's carriers at 300 K", "program": "The DFT code and BoltzTraP2 26.3.1"}, "notes": ["A carrier's mass is the harmonic mean over directions.", "The distance to the next band is the least at one k-point, among the states within 0.1 eV of the edge.", "The moments are held in their order, which a real crystal may have lost at 300 K. Another order, even of nearly the same energy, can halve or double a heavy mass.", "Values are capped at 50 mₑ. A heavier mass is only rough, and the interpolation's noise can make it far too light.", "Coordinates of k are in the reciprocal axes of the conventional cell.", "The remaining notes are on the crystal's structure and ground state.", "Without a U, the gap in r²SCAN+rVV10 of a compound with moments on an open d shell can be several times too narrow.", "r²SCAN+rVV10 can choose the wrong magnetic order, or give one to a crystal that really has none."], "caution": "Some of these results are doubtful; see the notes after them.", "structure": {"cell": {"a": 9.711, "b": 11.987, "c": 19.288, "beta": 113.69}, "sites": [["K", "4e", 0.1938, 0.1324, 0.1998], ["K", "4e", 0.2786, 0.0723, 0.5455], ["K", "4e", 0.2996, 0.0742, 0.8813], ["Cr", "4e", 0.2394, 0.7249, 0.7911], ["Cr", "4e", 0.2261, 0.7169, 0.6028], ["P", "4e", 0.0268, 0.1801, 0.3522], ["P", "4e", 0.2471, 0.7444, 0.4491], ["P", "4e", 0.4867, 0.6216, 0.7468], ["S", "4e", 0.0621, 0.6553, 0.6667], ["S", "4e", 0.0571, 0.6262, 0.0719], ["S", "4e", 0.0845, 0.6117, 0.2527], ["S", "4e", 0.1156, 0.6492, 0.8669], ["S", "4e", 0.1202, 0.6299, 0.477], ["S", "4e", 0.2476, 0.1714, 0.3877], ["S", "4e", 0.2915, 0.1142, 0.7114], ["S", "4e", 0.3918, 0.6797, 0.4061], ["S", "4e", 0.3827, 0.553, 0.6405], ["S", "4e", 0.3741, 0.684, 0.0507], ["S", "4e", 0.3973, 0.7147, 0.2272], ["S", "4e", 0.3935, 0.5593, 0.8171]], "relaxed_in": "r²SCAN+rVV10", "starting_structure": "a measured one from the Crystallography Open Database"}, "values": {"electron_mass_mₑ": "over 50", "electron_masses_by_direction_mₑ": {"along b": 37, "along a": "over 50", "normal to the ab plane": "over 50"}, "electron_density_of_states_mass_mₑ": 12, "effective_density_of_conduction_states_at_300_K_per_cm3": 9.8e+20, "conduction_bottom_at": "zone-boundary point k = (0, 0, 0.5)", "distance_to_the_next_conduction_band_of_its_spin_eV": 0.0, "hole_mass_mₑ": 34, "hole_masses_by_direction_mₑ": {"along b": 19, "along a": 30, "normal to the ab plane": "over 50"}, "hole_density_of_states_mass_mₑ": 8.7, "effective_density_of_valence_states_at_300_K_per_cm3": 6.4e+20, "valence_top_at": "zone-boundary point k = (0.5, 0, 0)", "distance_to_the_next_valence_band_of_its_spin_eV": 0.0}, "ground_state": {"method": "r²SCAN+rVV10", "program": "dft", "energy_above_hull_meV_per_atom": 0, "magnetic_order": "antiferromagnetic"}, "notes_on_the_results": {"notes": ["Electrons, whose edge lies at the zone-boundary point k = (0, 0, 0.5): 36.6 mₑ along b, 61 along a and 130 normal to the ab plane, with a harmonic mean of 59. Their density-of-states mass, with all bands and valleys, is 11.5 mₑ. At the edge's own wavevector, the next band of its spin lies 0.03 eV higher. Among the states within 0.1 eV of the edge, that vertical distance falls to zero.", "Holes, whose edge lies at the zone-boundary point k = (0.5, 0, 0): 19.2 mₑ along b, 30.3 along a and over 410 normal to the ab plane, with a harmonic mean of 34.2. Their density-of-states mass, with all bands and valleys, is 8.67 mₑ. At the edge's own wavevector, the next band of its spin lies 0.05 eV lower. Among the states within 0.1 eV of the edge, that vertical distance falls to zero.", "HSE06 puts the conduction bottom at Γ, so the electrons' masses may differ from these.", "HSE06 puts the valence top at Γ, so the holes' masses may differ from these.", "A check of the slopes at some points suggests that the interpolation makes the electrons about 9% too heavy.", "A check of the slopes at some points suggests that the interpolation makes the holes about 8% too heavy."], "on_the_method": {"known_error": "We have no test on magnets or on bands as narrow as its electrons' and holes', whose masses depend strongly on the functional, and whose real carriers often hop as small polarons."}}, "run_times": {"this_property": ["r²SCAN+rVV10 single point with band energies, 6 runs (80 atoms, 24 k-points, spin-polarised): from 4.7 min (bands at 12 k-points) to 42 min (bands at 160 k-points) on 16 vCPUs, summing to 2.3 h.", "BoltzTraP2, band interpolation and Boltzmann transport (80 atoms, 48 bands, 42 irreducible k-points): 5 s on 4 vCPUs (AMD EPYC).", "Together these used 36 vCPU-hours."]}}